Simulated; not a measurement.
{"formula": "Ga2S3", "space_group": "Imm2", "property": "Seebeck coefficient against doping and temperature", "of": {"carriers": "electrons"}, "method": {"name": "Boltzmann equation at a constant relaxation time, on r²SCAN's bands with spin–orbit coupling", "program": "The DFT code and BoltzTraP2 26.3.1", "known_error": "In our only tests with gaps over 1 eV in r²SCAN, on three oxides and TiCoSb, whose gaps reach 2.2 eV, it fell short of all 14 measured coefficients, typically by a third."}, "notes": ["BoltzTraP2 interpolated the bands from 181 k-points that symmetry leaves distinct, and misses further points near the edges by about 1 meV.", "Each mass is that of one parabolic band with as many electrons and the same conductivity or Seebeck coefficient.", "The values without an axis are for grains of all orientations side by side.", "While one sign of carrier conducts, the coefficient depends on how the relaxation time changes with energy, and not on its length. The second set of values has scattering in proportion to the density of states, which in doped crystals missed measurements by more, nearly always falling short, and sometimes had the wrong sign.", "Doping only moves the Fermi level in the static crystal's bands, which is crude at 10²¹ per cm³. Phonon drag and polarons are left out, and whether the crystal can be so doped or so heated isn't calculated.", "The remaining notes are on the crystal's structure and ground state.", "The gap in r²SCAN is typically 20 to 30% too narrow, by our tests."], "caution": "Some of these results are doubtful; see the notes after them.", "structure": {"cell": {"a": 3.677, "b": 11.139, "c": 5.365}, "sites": [["Ga", "4d", 0, 0.1592, 0], ["S", "2a", 0, 0, 0.2434], ["S", "4d", 0, 0.3337, 0.236]], "relaxed_in": "r²SCAN", "starting_structure": "a calculated one from the Alexandria database"}, "values": {"net_doping_per_cm3": [1e+18, 1e+19, 1e+20, 1e+21], "seebeck_coefficient_microvolt_per_K": {"300 K": [-328, -148, -47, null], "600 K": [-426, -236, -109, null], "900 K": [-509, -317, -173, null]}, "seebeck_coefficient_with_scattering_by_density_of_states_microvolt_per_K": {"300 K": [-275, -105, -6, null], "600 K": [-362, -174, -23, null], "900 K": [-417, -223, -55, null]}, "seebeck_coefficient_by_axis_microvolt_per_K": {"a": {"300 K": [-330, -150, -51, null], "600 K": [-432, -244, -124, null], "900 K": [-527, -336, -196, null]}, "b": {"300 K": [-325, -145, -40, null], "600 K": [-417, -226, -88, null], "900 K": [-486, -293, -139, null]}, "c": {"300 K": [-327, -147, -45, null], "600 K": [-423, -233, -100, null], "900 K": [-497, -305, -154, null]}}, "conductivity_over_relaxation_time_1e18_per_ohm_m_s": {"300 K": [0.1, 0.98, 8.0, null], "600 K": [0.093, 0.91, 7.6, null], "900 K": [0.082, 0.81, 7.0, null]}, "conductivity_over_relaxation_time_by_axis_1e18_per_ohm_m_s": {"a": {"300 K": [0.13, 1.3, 11, null], "600 K": [0.13, 1.2, 11, null], "900 K": [0.12, 1.2, 11, null]}, "b": {"300 K": [0.072, 0.69, 5.0, null], "600 K": [0.064, 0.62, 4.6, null], "900 K": [0.053, 0.51, 3.9, null]}, "c": {"300 K": [0.098, 0.95, 7.5, null], "600 K": [0.089, 0.87, 7.0, null], "900 K": [0.077, 0.75, 6.2, null]}}, "fermi_level_above_the_conduction_band_bottom_eV": {"300 K": [-0.03, 0.05, 0.24, null], "600 K": [-0.12, 0.01, 0.22, null], "900 K": [-0.25, -0.06, 0.18, null]}, "conductivity_mass_in_electron_masses": {"300 K": [0.28, 0.29, 0.35, null], "600 K": [0.3, 0.31, 0.37, null], "900 K": [0.34, 0.35, 0.4, null]}, "seebeck_mass_in_electron_masses": {"300 K": [0.27, 0.28, 0.34, null], "600 K": [0.3, 0.3, 0.43, null], "900 K": [0.38, 0.39, 0.54, null]}, "highest_power_factor_over_relaxation_time_1e10_W_per_m_K2_s": {"300 K": 7.4, "600 K": 24, "900 K": 46}, "doping_at_that_power_factor_per_cm3": {"300 K": 6e+20, "600 K": 7e+20, "900 K": 1e+21}, "seebeck_coefficient_at_that_power_factor_microvolt_per_K": {"300 K": -47, "600 K": -78, "900 K": -100}, "with_a_coefficient_of_at_least_100_microvolt_per_K": {"highest_power_factor_over_relaxation_time_1e10_W_per_m_K2_s": {"300 K": 2.2, "600 K": 17}, "doping_at_that_power_factor_per_cm3": {"300 K": 1e+19, "600 K": 3e+20}, "seebeck_coefficient_at_that_power_factor_microvolt_per_K": {"300 K": -135, "600 K": -100}}, "gap_of_these_bands_eV": 1.95}, "ground_state": {"method": "r²SCAN", "program": "dft", "energy_above_hull_meV_per_atom": 0, "magnetic_order": "none"}, "notes_on_the_results": {"notes": ["The bands have a gap of 1.95 eV, against a gap of 1.95 eV without spin–orbit coupling.", "Within 0.3 eV of their bottom, the conduction bands have minima at Γ (one valley).", "A null Seebeck coefficient at one doping is where the Fermi level would lie over 0.5 eV beyond the gap, which wasn't calculated.", "The highest power factor is sought among the dopings of 10¹⁷ to 10²¹ per cm³ that give the coefficient the carriers' own sign, and leave the Fermi level within 0.5 eV of the gap. At 900 K it is still rising at one of those limits. At 300 and 600 K its coefficient is under 100 μV/K in size, so the carriers' own conduction of heat would leave a poor thermoelectric."]}, "run_times": {"this_property": ["r²SCAN+SOC single point with band energies, 2 runs (5 atoms, 72 k-points): 8 s (bands at 66 k-points) and 12 s (bands at 114 k-points) on 16 vCPUs (AMD EPYC).", "r²SCAN+SOC single point with band energies (5 atoms, 72 k-points, bands at 37 k-points): 16 s on 4 vCPUs (Intel Xeon).", "BoltzTraP2, band interpolation and Boltzmann transport (5 atoms, 12 bands, 181 irreducible k-points): 8 s on 4 vCPUs (Intel Xeon).", "BoltzTraP2, band interpolation and search for valleys (5 atoms, 12 bands, 181 irreducible k-points): 3 s on 4 vCPUs (Intel Xeon).", "Together these used 7.1 vCPU-minutes."]}}